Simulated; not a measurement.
{"formula": "NaPbYO3", "space_group": "P2_1/m", "property": "orbital make-up of the electronic states", "method": {"name": "r²SCAN+rVV10, with Löwdin's projections of the states", "program": "our DFT code", "known_error": "In our tests on 61 crystals, our DFT code and VASP agreed within 0.05 eV on a centre and 1 point on a share nine times in ten, but another choice of orbitals often changes a share by 10 to 60% of itself, and typically moves a centre by 0.1 eV, or by 0.3 for an early metal's d and 0.7 for a metal's p."}, "notes": ["Our DFT code projects the states on free atoms' orbitals, made orthogonal by Löwdin's method, and our own script averages over energy, so counts and shares are approximate.", "A shell's centre is the mean energy of the middle 80% of its filled states, over all its element's atoms, and its marks are the means around their 10% and 90% points. Its count includes its share of the bonds, so a formally empty shell has one too.", "What a shell has below the lowest energy that is counted, as in the 2s bands of N, O and F, is left out, so its count can be short.", "Energies are from the valence-band top, and states are counted down to −12 eV, or −17 for Pb 6s. A shell may have gaps between its marks, so its centre is a mean and needn't be a level. Weight in a distant band can pull a mark far out, and the centre too.", "The shares of the highest filled and the lowest empty state are means over any states that are degenerate with them. Those within 0.3 eV can differ, since a flatter band nearby can outweigh that state.", "The d shell of Y is wide enough to take in part of the neighbours' states, so its weight in the filled states can be too high.", "These states are calculated without spin–orbit coupling, which would split Pb 6p.", "The remaining notes are on the crystal's structure and ground state.", "The gap in r²SCAN+rVV10 is typically 20 to 30% too narrow, by our tests."], "caution": "Some of these results are doubtful; see the notes after them.", "values": {"filled_shells": {"Pb 6s": {"electrons_per_atom": 1.7, "centre_eV": -5.73, "lower_mark_eV": -7.5, "upper_mark_eV": -0.3}, "Pb 6p": {"electrons_per_atom": 1.2, "centre_eV": -2.69, "lower_mark_eV": -4.9, "upper_mark_eV": -0.8}, "Y 4d": {"electrons_per_atom": 1.2, "centre_eV": -2.39, "lower_mark_eV": -4.1, "upper_mark_eV": -1.2}, "O 2p": {"electrons_per_atom": 5.0, "centre_eV": -1.83, "lower_mark_eV": -3.3, "upper_mark_eV": -0.6}}, "shares_within_0.3_eV_of_the_valence_band_top_percent": {"O 2p": 73, "Pb 6s": 16, "Pb 6p": 5, "Y 4d": 3, "the rest": 3}, "shares_within_0.3_eV_of_the_conduction_band_bottom_percent": {"Pb 6p": 48, "O 2p": 8, "Y 4d": 2, "Pb 6s": 1, "the rest": 41}, "shares_of_the_highest_filled_state_percent": {"O 2p": 82, "Pb 6s": 11, "Pb 6p": 3, "Y 4d": 1, "the rest": 3}, "shares_of_the_lowest_empty_state_percent": {"Pb 6p": 48, "O 2p": 3, "Y 4d": 1, "Pb 6s": 1, "the rest": 46}}, "structure": {"cell": {"a": 6.487, "b": 3.401, "c": 8.568, "beta": 95.91}, "sites": [["Na", "2e", 0.0835, 0.25, 0.346], ["Pb", "2e", 0.7628, 0.25, 0.0346], ["Y", "2e", 0.4174, 0.25, 0.6562], ["O", "2e", 0.1309, 0.25, 0.7835], ["O", "2e", 0.4816, 0.25, 0.1724], ["O", "2e", 0.6943, 0.25, 0.5094]], "relaxed_in": "r²SCAN+rVV10", "starting_structure": "a calculated one from the Alexandria database"}, "ground_state": {"method": "r²SCAN+rVV10", "program": "our DFT code", "energy_above_hull_meV_per_atom": 79, "magnetic_order": "none"}, "notes_on_the_results": {"notes": ["The rest of the states lies in shells that aren't named, such as most elements' outer s, or in no orbital, as between the atoms. At the conduction-band bottom it is so large that the named shells are a poor description. Most metals' empty p shells aren't projected on, so their neighbours' counts and shares take in part of that weight."]}, "run_times": {"this_property": ["Our DFT code, r²SCAN+rVV10 single point with density of states (12 atoms, 96 k-points, 1,008-point k-mesh for the density of states): 13 s on 16 vCPUs (AMD EPYC)."]}}